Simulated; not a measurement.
{"step": "Mo(CH3)Cl2* → MoCl2* + CH3*", "face": "Mo(110)", "about": "Part of a network of reactions for the thermal atomic layer deposition of Mo on itself. The slab was cut from the crystal at rev-vdW-DF2's lattice (a = 3.149 Å), and is 6.7 Å thick, with its lowest 50% of atoms held. In rev-vdW-DF2's tests of this slab with Cl, CO and an adatom, a finer k-mesh than the energies' moved an energy of adsorption by up to 0.03 eV (1.5%), a wider cell (where the site was the same) by 0.02 eV (0.8%), and more held layers by 0.02 eV (0.9%), where the percentages are of those energies' mean size. ", "method": "Plane-wave PAW DFT in our DFT code. rev-vdW-DF2 made the structures and vibrations, from starts that learned potentials proposed, and r²SCAN+rVV10, optB88-vdW and RPBE are single points on those structures. optB88-vdW is close kin to rev-vdW-DF2, so their agreement shows little, and RPBE has no dispersion, so it binds large fragments too weakly. A star marks what is adsorbed. Each fragment is alone in its cell on a clean face, where a film that grows is crowded and rough. Energies are electronic, with no zero-point energy unless they say so. The slab is Mo64, with its lowest 32 atoms held, in a cell of 1.12 nm² by 25 Å, with a dipole correction. Its k-mesh is 2×2 shifted for structures and 3×3 for energies, which are extrapolated from a Gaussian smearing of 0.2 eV. Each energy had a search for lower electronic states. rev-vdW-DF2's also tested for a magnet, and the other methods have spin only where it found one. Wavenumbers are with the slab held still, so by the reduced mass the stretch of a bond to one of its atoms is too low, by up to about half where that atom is much the lighter. Reactants and products are each at their lowest found, and apart, from runs that aren't among those timed here. Atoms count as bonded within 1.22 times the sum of their covalent radii plus 0.1 Å, and hollows of different stacking aren't told apart.", "search": "The learned potential PET-MAD began 18 scans and 40 guesses with the bonds half made, and refined the lowest, which it also tried at 24 other places. Another learned potential climbed from 32 copies of the lowest tops. DFT tried 2 of the lowest paths, and a lower one may exist. Moves between sites and conformers are taken to be faster than the step. One calculator jumped between all these structures, which is the likely cause of any warning on its trajectory's energy.", "known_errors": ["Against 15 barriers of small molecules on Ru, Rh, Ir and NiAl, derived from measurements (three are those of functionals that match molecular beams, one of them RPBE), the mean absolute error was 0.41 eV (46% of the mean size) in rev-vdW-DF2, 0.50 (55%) in r²SCAN+rVV10, 0.35 (39%) in optB88-vdW and 0.16 (18%) in RPBE. On average rev-vdW-DF2 put the 7 from the gas 0.56 eV (77%) too low, the 5 splittings on the surface 0.29 eV (31%) too low and the 3 recombinations 0.28 eV (22%) too high. In rev-vdW-DF2, 29 differences between them of over 0.2 eV (0.87 on average) were 58% off, and 86% had the right sign. So rev-vdW-DF2 missed our pass mark (0.2 eV and 25%, with differences under 50% off and 85% right in sign). RPBE met it. Trends between faces are barely tested. No measured case had a halogen, a precursor or a large ligand, or was on Mo or a silicide.", "In all 26 whole reactions that were checked against tabulated enthalpies (of metal halides, carbonyls and RuO₄), all four methods put the way from the gaseous precursor to the film too far uphill, by a mean 1.6 to 1.9 eV a molecule (47% to 57% of the mean size). Their spread doesn't show this error, and how it's shared among the steps is unknown.", "A random 162 steps were searched again on PET-MAD alone, about three times as hard and from another seed. In rev-vdW-DF2 its top was over 0.1 eV lower (about 14% of a typical barrier) in 24, and that much higher in 11. Only 10 of the lower ones were converged saddles that lead to the products, and those were at most 0.5 eV lower.", "As a test of the program alone, VASP made r²SCAN+rVV10 single points on the same structures for 1099 steps of smaller fragments without spin. Its barriers differed from our DFT code's by a mean 0.004 eV (0.6% of their mean size), and by at most 0.03."], "outcome": "The top is a saddle that was converged on DFT's forces, with a negative curvature along its mode. DFT relaxations from its two sides gave the structures before and after it. Those could stop at 0.05 eV/Å, so either may be a shelf and no true minimum.", "top_above_the_reactants_eV": {"rev-vdW-DF2": 0.03, "r²SCAN+rVV10": 0.04, "optB88-vdW": 0.03, "RPBE": 0.03, "range": "0.01 eV, of values near zero (0.01 eV without RPBE)"}, "reaction_energy_eV": {"rev-vdW-DF2": -0.78, "r²SCAN+rVV10": -0.71, "optB88-vdW": -0.8, "RPBE": -1.02, "range": "0.31 eV, 37% of their mean size (0.09 eV without RPBE)", "signs": "agree"}, "rates": {"about": "By transition-state theory, at kT/h over the highest in free energy of the top and the two sides, with no tunnelling, diffusion or count of equivalent paths. Where two fragments meet, a constant is per site, and is to be multiplied by both coverages. The adsorbate's atoms vibrate harmonically on a rigid slab, with imaginary modes and those under 50 cm⁻¹ raised to that, which understates the entropy of what is loosely bound.", "°C": [200, 300, 400], "forward": {"rev-vdW-DF2_zero_point_change_to_the_top_eV": -0.02, "rev-vdW-DF2_prefactor_over_the_top_at_300_°C_per_s": "3.5e+12", "log10_rate_constant_per_s": {"rev-vdW-DF2": [12.4, 12.5, 12.5], "r²SCAN+rVV10": [12.3, 12.4, 12.4], "optB88-vdW": [12.4, 12.4, 12.5], "RPBE": [12.3, 12.4, 12.4], "range": [0.1, 0.1, 0.1], "range_without_RPBE": [0.1, 0.1, 0.1]}}, "backward": {"rev-vdW-DF2_zero_point_change_to_the_top_eV": -0.01, "rev-vdW-DF2_prefactor_over_the_top_at_300_°C_per_s": "4.8e+12", "log10_rate_constant_per_s": {"rev-vdW-DF2": [4.2, 5.7, 6.8], "r²SCAN+rVV10": [4.8, 6.2, 7.2], "optB88-vdW": [3.9, 5.5, 6.5], "RPBE": [1.5, 3.5, 4.9], "range": [3.3, 2.7, 2.3], "range_without_RPBE": [0.9, 0.7, 0.7]}}}, "in_rev-vdW-DF2": {"apart": {"Mo(CH3)Cl2*": "Mo to 3 Mo; C to 2 Mo; H to 1 Mo; Cl to 2 Mo; Cl to 3 Mo", "MoCl2*": "Mo to 4 Mo; Cl to 1 Mo (×2)", "CH3*": "C to 3 Mo"}, "along_the_path": {"before": {"eV_against_the_top_on_the_structures_mesh": -0.01, "parting_Mo1–C2_Å": 2.66, "bonded": "Mo to 3 Mo; C to 2 Mo; H to 1 Mo; Cl to 2 Mo; Cl to 3 Mo"}, "top": {"eV_against_the_top_on_the_structures_mesh": 0.0, "parting_Mo1–C2_Å": 2.87, "bonded": "Mo to 3 Mo; C to 2 Mo; H to 1 Mo; Cl to 2 Mo; Cl to 3 Mo"}, "after": {"eV_against_the_top_on_the_structures_mesh": -0.23, "parting_Mo1–C2_Å": 3.5, "bonded": "Mo to 3 Mo; C to 3 Mo; H to 1 Mo; Cl to 2 Mo; Cl to 3 Mo"}}, "at_the_top": {"bonds_to_the_slab_Å": {"Mo1–Mo(s)": [2.4, 2.5, 2.67], "C2–Mo(s)": [2.34, 2.4], "H5–Mo(s)": [2.09], "Cl6–Mo(s)": [2.58, 2.63], "Cl7–Mo(s)": [2.64, 2.66, 2.73]}, "own_bonds_Å": {"C2–H3": 1.11, "C2–H4": 1.12, "C2–H5": 1.14, "Mo1–Cl6": 2.45, "Mo1–Cl7": 2.55}, "bader_charge_e": -1.33, "bader_charges_e": {"Mo1": 0.41, "C2": -0.45, "H3": -0.01, "H4": -0.01, "H5": -0.02, "Cl6": -0.62, "Cl7": -0.63}, "work_function_eV": {"clean": 4.84, "with_it": 4.21}, "d_band_centre_of_the_bonded_atoms_when_clean_eV": -0.21, "largest_move_of_a_slab_atom_Å": 0.15, "wavenumbers_cm-1": "96i 71 107 114 135 170 174 193 211 221 277 311 373 553 670 1225 1289 1388 2516 2745 2846", "structure_Å": "Mo1 0.00 0.00 1.92; C2 -2.65 -1.10 1.98; H3 -2.63 -2.15 2.32; H4 -2.18 -0.51 2.81; H5 -3.73 -0.74 2.13; Cl6 -0.76 2.31 2.23; Cl7 1.02 -2.33 2.12; Mo(s) -1.36 -0.69 0.07; Mo(s) 1.54 -0.62 0.05; Mo(s) 0.64 1.87 0.12; Mo(s) -4.02 -0.59 0.07; Mo(s) -2.19 2.01 0.05; Mo(s) -0.31 -3.24 0.03; Mo(s) 2.46 -3.22 0.06"}}, "run_times": ["a search for a fragment's poses with the learned potential PET-MAD (71 atoms): 358 s on 16 vCPUs (Intel Xeon).", "a search for a step's saddles with the learned potential PET-MAD (71 atoms): 742 s on 16 vCPUs (AMD EPYC).", "rev-vdW-DF2 search for a saddle and its ends in our DFT code, with the learned potential PET-MAD choosing the steps (71 atoms): 520 s on 16 vCPUs (AMD EPYC).", "rev-vdW-DF2 relaxation of a slab in our DFT code (64 atoms): 29 s on 16 vCPUs (AMD EPYC).", "rev-vdW-DF2 single point on a slab in our DFT code, with a search for lower electronic states, 3 runs (64 to 71 atoms): 20 to 285 s each on 16 vCPUs (AMD EPYC).", "r²SCAN+rVV10 single point on a slab in our DFT code, with a search for lower electronic states, 2 runs (64 to 71 atoms): 166 to 218 s each on 16 vCPUs (AMD EPYC, Intel Xeon).", "optB88-vdW single point on a slab in our DFT code, with a search for lower electronic states, 2 runs (64 to 71 atoms): 41 to 181 s each on 16 vCPUs (AMD EPYC, Intel Xeon).", "RPBE single point on a slab in our DFT code, with a search for lower electronic states, 2 runs (64 to 71 atoms): 45 to 89 s each on 16 vCPUs (AMD EPYC, Intel Xeon).", "searches for saddles and their ends with a learned potential, and not DFT (71 atoms): 6 s on one shared H100.", "rev-vdW-DF2 force constants of an adsorbate by finite differences in our DFT code, 2 runs (71 atoms): 354 to 1,128 s each on 16 vCPUs (AMD EPYC, Intel Xeon)."]}